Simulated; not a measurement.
{"formula": "Er2V2O7", "space_group": "Fd-3m", "property": "infrared spectrum", "method": {"name": "r²SCAN+U (U = 1 eV on V), from the harmonic vibrations at Γ and the Born charges, with those charges from Berry phases, and with the electronic permittivity in HSE06", "program": "our DFT code", "known_error": "In our tests of r²SCAN on 200 measured infrared and Raman lines of 41 crystals, half of the frequencies were within 1.6% and nine in ten within 7%, soft ones worst, but no intensity was compared with a measurement; none of those tests used our PAW files with 4f in the core or was on a magnet."}, "notes": ["In our tests HSE06's electronic permittivity was 5% below the measured one in MnO, and 7 to 25% below PBEsol+U's in four oxides.", "By symmetry, the optical modes are A1g + Eg + 4T2g, seen in Raman spectra alone; 7T1u, seen in infrared spectra alone; and 3A2u + 3Eu + 2T1g + 4T2u, seen in neither.", "Only a few kinds of bond are examined in naming a mode's motion, so it may also stretch others.", "The lines are at their harmonic, transverse frequencies. Stability away from Γ wasn't calculated. Intensities are areas, averaged over directions and for a mole of the formula as it's written. A relative one has the largest as 100, and is null where symmetry forbids the line. Only the main shares of the kinetic energy are given.", "The remaining notes are on the crystal's structure and ground state.", "Er is calculated as trivalent, with its 4f electrons held in the core, so their moment and levels are left out. Its PAW file is pslibrary's, regenerated with an added f projector that was set by agreement with VASP.", "r²SCAN+U can choose the wrong magnetic order, or give one to a crystal that really has none.", "A U can give moments to a compound with one d electron that really has none, as it does the metal SrVO₃, and VO₂, whose ions really pair."], "caution": "Some of these results are doubtful; see the notes after them.", "values": {"infrared_active_lines": 7, "strongest_line_cm-1": 362, "its_intensity_km_per_mol": 5896, "total_intensity_km_per_mol": 18824, "highest_polar_longitudinal_frequency_cm-1": 743, "lines": [{"frequency_cm-1": 43, "symmetry": "T2u", "relative_intensity": null, "raman_active": false, "kinetic_energy": "Er 99%"}, {"frequency_cm-1": 78, "symmetry": "T1u", "relative_intensity": 38, "raman_active": false, "kinetic_energy": "V 74%, Er 20%"}, {"frequency_cm-1": 81, "symmetry": "Eu", "relative_intensity": null, "raman_active": false, "kinetic_energy": "Er 94%"}, {"frequency_cm-1": 114, "symmetry": "T2u", "relative_intensity": null, "raman_active": false, "kinetic_energy": "V 99%"}, {"frequency_cm-1": 123, "symmetry": "T1u", "relative_intensity": 85, "raman_active": false, "kinetic_energy": "Er 64%, O 33%"}, {"frequency_cm-1": 158, "symmetry": "T1u", "relative_intensity": 56, "raman_active": false, "kinetic_energy": "O 55%, Er 43%"}, {"frequency_cm-1": 219, "symmetry": "T1g", "relative_intensity": null, "raman_active": false, "kinetic_energy": "O 100%"}, {"frequency_cm-1": 229, "symmetry": "Eu", "relative_intensity": null, "raman_active": false, "kinetic_energy": "O 66%, V 30%"}, {"frequency_cm-1": 251, "symmetry": "A2u", "relative_intensity": null, "raman_active": false, "kinetic_energy": "Er 83%"}, {"frequency_cm-1": 294, "symmetry": "T2u", "relative_intensity": null, "raman_active": false, "kinetic_energy": "O 100%"}, {"frequency_cm-1": 307, "symmetry": "T1u", "relative_intensity": 29, "raman_active": false, "kinetic_energy": "O 80%, V 17%"}, {"frequency_cm-1": 318, "symmetry": "T2g", "relative_intensity": null, "raman_active": true, "kinetic_energy": "O 100%"}, {"frequency_cm-1": 334, "symmetry": "Eg", "relative_intensity": null, "raman_active": true, "kinetic_energy": "O 100%"}, {"frequency_cm-1": 357, "symmetry": "A2u", "relative_intensity": null, "raman_active": false, "kinetic_energy": "V 52%, O 33%, Er 15%", "motion": "stretches V–O"}, {"frequency_cm-1": 362, "symmetry": "T1u", "relative_intensity": 100, "raman_active": false, "kinetic_energy": "V 60%, O 38%", "motion": "stretches V–O"}, {"frequency_cm-1": 397, "symmetry": "T1g", "relative_intensity": null, "raman_active": false, "kinetic_energy": "O 100%", "motion": "stretches V–O"}, {"frequency_cm-1": 439, "symmetry": "A2u", "relative_intensity": null, "raman_active": false, "kinetic_energy": "O 55%, V 43%"}, {"frequency_cm-1": 456, "symmetry": "T2g", "relative_intensity": null, "raman_active": true, "kinetic_energy": "O 100%"}, {"frequency_cm-1": 460, "symmetry": "T1u", "relative_intensity": 2, "raman_active": false, "kinetic_energy": "O 92%"}, {"frequency_cm-1": 490, "symmetry": "Eu", "relative_intensity": null, "raman_active": false, "kinetic_energy": "V 64%, O 34%", "motion": "stretches V–O"}, {"frequency_cm-1": 527, "symmetry": "A1g", "relative_intensity": null, "raman_active": true, "kinetic_energy": "O 100%"}, {"frequency_cm-1": 552, "symmetry": "T1u", "relative_intensity": 10, "raman_active": false, "kinetic_energy": "O 76%, V 23%", "motion": "stretches V–O"}, {"frequency_cm-1": 603, "symmetry": "T2g", "relative_intensity": null, "raman_active": true, "kinetic_energy": "O 100%"}, {"frequency_cm-1": 606, "symmetry": "T2u", "relative_intensity": null, "raman_active": false, "kinetic_energy": "O 100%", "motion": "stretches V–O"}, {"frequency_cm-1": 759, "symmetry": "T2g", "relative_intensity": null, "raman_active": true, "kinetic_energy": "O 100%", "motion": "stretches V–O"}]}, "structure": {"origin_choice": 2, "cell": {"a": 9.935}, "sites": [["Er", "16c", 0, 0, 0], ["V", "16d", 0.5, 0.5, 0.5], ["O", "8a", 0.125, 0.125, 0.125], ["O", "48f", 0.4184, 0.125, 0.125]], "relaxed_in": "r²SCAN+U (U = 1 eV on V)", "starting_structure": "a calculated one from the Materials Project"}, "ground_state": {"method": "r²SCAN+U", "program": "our DFT code", "energy_above_hull_meV_per_atom": 37, "magnetic_order_without_4f_moments": "ferromagnetic"}, "notes_on_the_results": {"notes": ["The second strongest line, at 123 cm⁻¹, is 85% as strong as the strongest, so a small error could make them change places.", "The Born charges, as means over directions and each element's atoms, are 3.92 for Er, 6.54 for V and −2.99 for O. A line's dipole needn't follow from the mean Born charges, since their principal values run from −4.91 to −1.99 for O. A flat surface's strongest phonon polariton, at which the permittivity is −1, lies at 695 cm⁻¹.", "The remaining notes are on the crystal's structure and ground state.", "Learned potentials relaxed some other structures of this formula and put them higher, and DFT didn't calculate them, so one may still be lower."]}, "run_times": {"this_property": ["Our DFT code, r²SCAN+U finite-difference Γ-point phonons with their ground state (22 atoms, 6×6×6 k-mesh, spin-polarised): 5.9 min on 16 vCPUs (AMD EPYC).", "Our DFT code, r²SCAN+U single point with Berry-phase polarisation (22 atoms, 6×6×6 k-mesh, spin-polarised): 27 s on 4 vCPUs (AMD EPYC).", "Our DFT code, r²SCAN+U single point with Berry-phase polarisation, 6 runs (22 atoms, 6×6×6 k-mesh, spin-polarised): 30 to 95 s each on 16 vCPUs (AMD EPYC), summing to 4.8 min.", "Our DFT code, HSE06 single point (22 atoms, 3×3×3 k-mesh, spin-polarised): 71 s on 16 vCPUs (AMD EPYC).", "Our DFT code, HSE06 DFPT permittivity and Born charges with their ground state (22 atoms, 3×3×3 k-mesh, 6×6×6 k-mesh for the field's response in a reduced basis, 2×2×2 k-mesh for the exact exchange in that response, spin-polarised): 11 min on 32 vCPUs (AMD EPYC).", "Together these used 9.3 vCPU-hours."]}}